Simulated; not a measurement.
{"formula": "Sc3VO", "space_group": "P4/mmm", "property": "magnetocrystalline anisotropy and orbital moments", "method": {"name": "r²SCAN with spin–orbit coupling, in the projected form, by second variation, summed by tetrahedra", "program": "dft", "known_error": "On 20 ferromagnetic metals in our tests, given their measured structures and orders, it had the measured easy direction for 16 and the anisotropy constant within a factor of two for 10, but another order can reverse its sign. r²SCAN has no unique form for spins that can tilt. On 60 random magnets with small cells, in the DFT code but with smearing, older PAW data and coarser k-meshes, the spin–orbit part in its multicollinear form, which we trust less, differed from the projected form's by a median of 21%, and had the other sign for 6. In the projected form, second variation came within 10% of self-consistent runs for 56 of the 58 of those that had both."}, "notes": ["These values belong to the calculated collinear order, which may well not be the real one, and another order would have others.", "In the calculated order, spins are opposed in all of the V–V pairs at 4.19 Å and in none at 4.58 Å. The real crystal's pattern can be another.", "An element's sites are numbered as they come in the structure.", "The remaining notes are on the crystal's structure and ground state.", "r²SCAN can give a metal moments that are too large, or that the real one lacks, and can choose the wrong order."], "caution": "The crystal's structure or ground state is in some doubt; see the notes after the results.", "values": {"anisotropy_constant_MJ_per_m3": -0.18, "anisotropy_energy_meV_per_magnetic_atom": -0.1, "easy_plane_at_right_angles_to": "c", "direction_is_clear_of_the_k_point_error": true, "orbital_moments_μB": {"spins along c": {"Sc1": 0.002, "V": -0.024}, "spins along a": {"Sc1": 0.001, "V": -0.025}}}, "structure": {"cell": {"a": 4.579, "c": 4.189}, "sites": [["Sc", "1a", 0, 0, 0], ["Sc", "2e", 0, 0.5, 0.5], ["V", "1c", 0.5, 0.5, 0], ["O", "1b", 0, 0, 0.5]], "relaxed_in": "r²SCAN", "starting_structure": "a calculated one from the Alexandria database"}, "ground_state": {"method": "r²SCAN", "program": "dft", "energy_above_hull_meV_per_atom": 66, "magnetic_order": "antiferromagnetic"}, "notes_on_the_results": {"notes": ["Spin–orbit coupling is added to the collinear state by second variation. In r²SCAN the spin moments within atomic spheres are V ±2.98 μB.", "The spins lie in the plane at right angles to c. Along c they cost 0.101 meV per magnetic atom more, so K = −0.184 MJ/m³, to within about 0.001 from the k-points and how they are summed.", "In meV per magnetic atom, the energy along a less that along c is made of −0.039 from spin–orbit coupling in second variation with smearing, +0.000 from removing the smearing and −0.061 from the dipolar fields between the atoms (without a sample's shape). Half the change in each element's spin–orbit energy is Sc −0.017, V −0.022, O +0.000. That splits what two elements cause together equally between them, and would add up to the first part if second order were exact.", "Orbital moments are means over a site's atoms, projected on orthogonalised (Löwdin) atomic orbitals, in second variation, and positive where parallel to the atom's spin.", "The dipolar part is summed over the spin density of the run without spin–orbit coupling. It leaves out each atom's field on itself, taking an atom to be all the points that lie nearest to it. With touching spheres as the atoms, it would be −0.060 meV per magnetic atom, in place of −0.061.", "In its projected form, r²SCAN sees the spin density only along the direction that is being tested, so a tilt of the spins away from that direction has no exchange field.", "The finest k-mesh has 1,728 points. The directions' energies are summed on it by tetrahedra, which have no smearing but converge more slowly with the k-mesh. The density, the spin and orbital moments and the elements' shares have a Gaussian smearing of 0.1 eV. The PAW data and the cutoff, of 594 eV, are the defaults of the DFT code.", "The anisotropy is for 0 K, and includes the dipolar energy. We haven't tested the orbital moments against measurements. The anisotropy belongs to the distorted crystal, and can be quite different in space group Pm-3m, with which the relaxation began.", "The remaining notes are on the crystal's structure and ground state.", "The crystal's relaxation began in space group Pm-3m with 5 atoms in the primitive cell, and didn't keep that symmetry.", "Against the structure on which the magnetic orders were first compared, the lowest one's relaxation strains the crystal by up to 5.3%."]}, "run_times": {"this_property": ["r²SCAN single point (10 atoms, 216 k-points, spin-polarised): 25 s on 4 vCPUs (Intel Xeon).", "NumPy and SciPy, dipolar sum over the spin density: 7 s on 4 vCPUs (Intel Xeon).", "r²SCAN single point with force-theorem magnetic anisotropy, continued from the converged state (10 atoms, 216 k-points, 1,728-point k-mesh for the non-self-consistent bands, spin-polarised): 3.1 min on 4 vCPUs (Intel Xeon).", "Together these used 15 vCPU-minutes."]}}